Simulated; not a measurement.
{"formula": "NaAg5Cl6", "space_group": "C2/m", "property": "effective masses", "method": {"name": "r²SCAN without spin–orbit coupling or phonons, as the bare bands' conductivity masses, averaged over each edge's carriers at 300 K", "program": "The DFT code and BoltzTraP2 26.3.1", "known_error": "In our tests against HSE06 with spin–orbit coupling, r²SCAN's mean masses were 8% off for the electrons of 12 semiconductors and 13% off for the holes of nine, which were mostly too light."}, "notes": ["A carrier's mass is the harmonic mean over directions.", "The distance to the next band is the least at one k-point, among the states within 0.1 eV of the edge.", "Coordinates of k are in the reciprocal axes of the conventional cell.", "The remaining notes are on the crystal's structure and ground state.", "r²SCAN puts Cu's and Ag's filled d levels too high, so such a compound's gap is typically 1 to 2 eV too narrow, and can close."], "values": {"electron_mass_mₑ": 0.32, "electron_masses_by_direction_mₑ": {"at 2° from [101]": 0.31, "along [10−1]": 0.32, "along b": 0.32}, "electron_density_of_states_mass_mₑ": 0.31, "effective_density_of_conduction_states_at_300_K_per_cm3": 4.4e+18, "conduction_bottom_at": "Γ", "distance_to_the_next_conduction_band_eV": 2.75, "hole_mass_mₑ": 1.5, "hole_masses_by_direction_mₑ": {"at 9° from [10−1]": 1.1, "at 9° from [101]": 1.4, "along b": 3.0}, "hole_density_of_states_mass_mₑ": 4.7, "effective_density_of_valence_states_at_300_K_per_cm3": 2.6e+20, "valence_top_at": "near k = (0.4, 0, 0.36)", "distance_to_the_next_valence_band_eV": 0.0}, "structure": {"cell": {"a": 6.802, "b": 11.787, "c": 6.808, "beta": 109.47}, "sites": [["Na", "2a", 0, 0, 0], ["Ag", "2d", 0, 0.5, 0.5], ["Ag", "4g", 0, 0.3328, 0], ["Ag", "4h", 0, 0.1657, 0.5], ["Cl", "4i", 0.2516, 0, 0.7491], ["Cl", "8j", 0.2485, 0.3324, 0.7492]], "relaxed_in": "r²SCAN", "starting_structure": "a calculated one from the Alexandria database"}, "ground_state": {"method": "r²SCAN", "program": "dft", "energy_above_hull_meV_per_atom": 2, "magnetic_order": "none"}, "run_times": {"this_property": ["r²SCAN single point with band energies, 5 runs (12 atoms, 36 k-points): from 9 s (bands at 68 k-points) to 26 s (bands at 320 k-points) on 16 vCPUs (Intel Xeon), summing to 94 s.", "r²SCAN single point with band energies (12 atoms, 36 k-points, bands at 1 k-point): 9 s on 4 vCPUs (Intel Xeon).", "BoltzTraP2, band interpolation and Boltzmann transport (12 atoms, 5 bands, 580 irreducible k-points): 5 s on 4 vCPUs (AMD EPYC).", "Together these used 26 vCPU-minutes."]}}